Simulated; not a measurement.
{"formula": "Sc3ZnAl2", "space_group": "P4/mmm", "property": "optical response and colour of a metal", "method": {"name": "r²SCAN", "program": "dft", "known_error": "In our tests on 21 metals, its reflectance near 633 nm missed the measured one by 4 percentage points in the median, but by 19 to 28 in copper, TiN and AuAl₂, and in an earlier test by 38 in VN."}, "notes": ["The spectrum is that of independent particles, without local fields or spin–orbit coupling. The free electrons' damping isn't calculated, but taken as 0.1 eV. The transitions between bands are smeared by 0.1 eV, and their lifetimes, which would smooth peaks and dips, are left out.", "A reflectance is a flat surface's at normal incidence, and the colour is that of its mirror reflection in daylight. They and ε are means over polarisations. The film is free-standing and has that mean ε, and the sunlight is AM1.5G. The sphere is far smaller than the wavelength, and a value for a range is a mean over photon energy.", "The lowest plasmon is taken as the first energy at which ε₁ rises through zero with an ε₂ under 2, or under 5 if that zero is sharp. The strongest peak of energy loss can lie far higher. Over 8 eV ε₁ often grazes zero, so the plasmon can be many eV wide, and another zero could have counted. Its energy hasn't been tested against measurement."], "values": {"unscreened_plasma_energy_of_free_electrons_eV": 3.4, "least_unscreened_plasma_energy_over_polarisations_eV": 2.78, "polarisation_of_plasmon_and_onset": "across c", "lowest_plasmon_eV": 14.12, "interband_onset_eV": null, "reflectance_percent": {"450 nm": 53, "550 nm": 58, "633 nm": 58, "650 nm": 58}, "permittivity_at_633_nm": {"ε1": 0.5, "ε2": 27}, "interband_ε2": {"0.5 eV": 18, "0.75 eV": 12, "1 eV": 17, "1.25 eV": 22, "1.5 eV": 34, "2 eV": 27, "3 eV": 13, "5 eV": 6.4}, "colour_CIELAB": {"L*": 81, "a*": -1, "b*": 4, "C*": 4}, "sunlight_absorbed_by_an_opaque_piece_percent": 45, "daylight_through_a_10_nm_film_percent": 20, "width_of_hyperbolic_range_eV": 0.0, "absorption_of_a_small_sphere_in_water_um2_per_um3": {"400 to 700 nm": 15, "700 to 1350 nm": 3.4}, "mean_interband_ε2_from_800_to_2500_nm": 20}, "structure": {"cell": {"a": 3.315, "c": 10.359}, "sites": [["Sc", "1a", 0, 0, 0], ["Sc", "2g", 0, 0, 0.341], ["Zn", "1d", 0.5, 0.5, 0.5], ["Al", "2h", 0.5, 0.5, 0.1715]], "relaxed_in": "r²SCAN", "starting_structure": "a calculated one from the Alexandria database"}, "ground_state": {"method": "r²SCAN", "program": "dft", "energy_above_hull_meV_per_atom": 0, "magnetic_order": "none"}, "notes_on_the_results": {"notes": ["The free electrons' plasma energy is 3.40 eV (3.7 across c and 2.8 along c). The plasmon is given for light polarised across c, where the crystal conducts best. That polarisation's ε₁ first rises through zero at 0.65 eV, but with an ε₂ of 11 that is too damped to count as a plasmon. The lowest zero that is sharp, or has little loss, is the plasmon at 14.12 eV.", "Up to 8 eV, the mean ε₂ of the transitions between bands has local peaks of 34 at 1.6 eV and 12 at 6.1 eV. For light polarised across c, the ε₂ of the transitions between bands is already over 1 at 0.3 eV, the lowest energy that is looked at, so no onset is given. A clear window, in which it stays under 1 just above the plasmon, is looked for only where the plasmon lies under 5 eV.", "At 633 nm, by axis, ε is 2.3 + 28i across c and −3.1 + 25i along c.", "Between 0.5 and 5 eV, a small sphere of it in water absorbs with its most prominent peak at 4.54 eV, where its cross-section for each volume is 75 μm² per μm³ and ε is −1.7 + 5.8i. The sphere's plasmon needs ε₁ near −3.5 and a small ε₂.", "From 1.76 eV to 2.03 eV, ε₁ is negative for one polarisation and positive for another, and that is the widest of several such stretches. But to count as hyperbolic it has to be larger in size than ε₂ in both, and no such range is 0.05 eV wide. Within that stretch it comes nearest at 1.91 eV, where ε is 3.4 + 29i across c and −3.0 + 27i along c."]}, "run_times": {"this_property": ["r²SCAN single point with independent-particle optics (6 atoms, 486 k-points, 49 empty bands, k·p interpolation between the k-points): 3.9 min on 4 vCPUs (AMD EPYC)."]}}